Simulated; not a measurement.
{"what": "Modifying a surface, as before an etch: added HF, on hydroxylated anatase TiO₂(001), with 4.7 terminal OH per nm²", "coverage": "4 HF molecules in the cell, which is 3.1 per nm², or 4/9 for each (1×1) cell of the unreconstructed face", "series": "The coverage changes, through 1, 2, 4, 6 and 8 in the cell.", "method": "Plane-wave PAW DFT in our DFT code, with a smooth cutoff centred on 570 eV, a Γ-centred 2×2 mesh, a dipole correction, and Gaussian smearing of 0.02 eV, extrapolated to zero. Slabs and gases were relaxed in r²SCAN+rVV10. RPBE, rev-vdW-DF2 and HSE06 are single points on the r²SCAN+rVV10 structures and lattice, and of those only rev-vdW-DF2 has dispersion. The cell keeps the untreated lattice, so a modified layer can be strained. Energies have no zero-point, thermal or spin–orbit terms, and none is a barrier. Each slab's energy had a search for lower electronic states, spin-polarised ones included (a lighter one in HSE06). Each gas is the lowest of a few shapes, in each functional's own lowest spin, which needn't be the measured ground state.", "starting_surface": "Ti₃₆H₁₂O₇₈, over 128.3 Å². The slab was cut from the bulk crystal, with 4 trilayers, of which the lowest 2 are held. Split water has opened every third row of its Ti–O–Ti bridges, at places that were sought with the learned potential PET-MAD and ranked in r²SCAN+rVV10. Its back has the same ending, which is held too. The spacing of the opened rows is this cell's, and the slab leaves out the real clean face's reconstruction. One OH in six gives no hydrogen bond.", "search": "Basin hopping with short anneals, on the learned potentials PET-MAD-XS and PET-MAD-S (1.6), which have no spin, tried 6,321 structures, with the added atoms on the surface, in its bonds and beneath it. The lowest structures with other added elements were also tried here, first on a learned potential. The surface's own atoms could move, but none was added or lost. A structure didn't count if a molecule had come off (but for a hydride that hydrogen bonds hold), if two like added atoms had bonded, if one lay among the held atoms, or if it stood over 6 Å above the starting top. DFT calculated 16 of them and relaxed 11, with PET-MAD-S choosing the optimiser's steps. The lowest in this cell needn't be the real surface's form, nor one that it can reach.", "known_errors": "This surface's values haven't been checked against measurements. On elemental metals, r²SCAN+rVV10 overbound 14 measured adatoms by a mean 12% of their bonds (0.41 eV), and RPBE erred by 5%. Against nine measured enthalpies of reactions among main-group gases, the bare electronic energies were off by a mean 2% (0.16 eV) in r²SCAN+rVV10, 8% in RPBE, 5% in rev-vdW-DF2 and 2% in HSE06. Against four of tungsten's fluorides, which also lack spin–orbit coupling, r²SCAN+rVV10 overbound by a mean 7% (0.9 eV). Removal energies haven't been checked against measurements, and aren't etch rates. They can jump by several eV between coverages, with how well the hole heals. Of about 1,600 whose remaining atoms another calculation also reached, a fifth were over 10% lower with the rest in its lowest known form. RPBE's removal energies can be far below the others'. In one test each on Si, TiN and HfO₂, relaxing the slabs in RPBE at its own volume raised them by 1, 5 and 19% (up to 0.65 eV), which closed under a fifth of that difference. A second search, twice as hard and from another seed, ended over 0.05 eV a cell above or below the first in 3 of 78 plain overlayers, and in 33 of 76 rebuilt layers. Those 33 differed by a median 3% of the mean reaction energy (0.04 eV), and four by over 10%. On the same structures and one k-point, VASP differed from our DFT code by a mean 0.7% in both 173 reaction energies (0.01 eV) and 100 removal energies (0.03 eV).", "lowest_structure_in_r²SCAN+rVV10": "The added atoms lie on the surface, and break none of its back bonds. Still whole: 0 of the 4 HF. Formed, and still on the surface: 4 H₂O (2 bonded to an atom of the surface).", "reaction_energies_eV (negative is downhill)": [{"reaction": "HF(g) → HF(surface, split or whole)", "mean_from_the_starting_surface": {"r²SCAN+rVV10": -1.3, "RPBE": -0.78, "rev-vdW-DF2": -1.14, "HSE06": -1.03}, "methods_on_its_sign": "they agree", "mean_from_2_to_4_in_the_cell": {"r²SCAN+rVV10": -1.3, "RPBE": -0.95, "rev-vdW-DF2": -1.21, "HSE06": -1.12}}], "taking_off_an_atom": {"about": "The energy to take one atom of the surface into the gas, alone or with ligands from within 5 Å. PET-MAD-S ranked up to 12 unlike atoms that have enough within that reach, mostly with only their own and the nearest others, and DFT relaxed what the easiest of those left behind. That had no further search, so each value is an upper bound on its reaction's energy in this cell. A lone atom was taken from a modified site. Bonds and moves are net changes, since a like atom can drop into the hole. Only these products were tried.", "from_this_surface": [{"leaves_as": "H₂O(g)", "its_unpaired_electrons_in_r²SCAN+rVV10": 0, "energy_eV": {"r²SCAN+rVV10": 0.9, "RPBE": 0.32, "rev-vdW-DF2": 0.78, "HSE06": 0.65}, "methods_on_the_sign": "they agree", "its_ligands": "It had 2 of its 2 ligands already.", "atoms_tried": 8, "largest_move_of_the_rest_Å": 1.31}]}, "the_modified_layer": {"about": "All in r²SCAN+rVV10, as means over each group. For the surface's own atoms, two numbers are the values before and after the modification. Bonds are judged by distance. A back bond joins two of the starting surface's atoms, other than H and terminal groups, and counts as broken once it's 25% longer or another atom has gone into it. ICOHP (more negative for a stronger covalent bond, and not a bond energy) and the bond order ICOBI come from our DFT code's own, still provisional projection, and compare only between bonds of the same elements. Bader's charges are left out where their basins are in doubt. Löwdin's depend on the projection, and show only trends.", "added_atoms": [{"atoms": "3 F, bonded to 1 Ti", "height_over_those_Å": 1.62, "Bader_charge_e": -0.68, "Löwdin_charge_e": -0.46, "F–Ti": {"length_Å": 1.81, "ICOHP_eV": -5.45, "ICOBI": 0.76}}, {"atoms": "1 F, bonded to 2 Ti", "height_over_those_Å": 0.33, "Bader_charge_e": -0.77, "Löwdin_charge_e": -0.56, "F–Ti": {"length_Å": 2.055, "ICOHP_eV": -2.79, "ICOBI": 0.31}}, {"atoms": "4 H, bonded to 1 O", "height_over_those_Å": 0.01, "Bader_charge_e": 0.62, "Löwdin_charge_e": 0.43, "H–O": {"length_Å": 0.971, "ICOHP_eV": -9.25, "ICOBI": 0.77}}], "lowest_and_highest_added_atom_over_the_starting_top_Å": [-2.05, 0.3], "mean_distance_to_the_nearest_like_added_atom_Å": {"H": 3.09, "F": 4.63}, "the_surface's_atoms": [{"atoms": "2 O, bonded to 1 H of the added atoms", "rise_Å": 0.53, "Bader_charge_e": [-1.17, -1.24], "change_of_Löwdin_charge_e": -0.01}, {"atoms": "2 lifted O, bonded to 1 H of the added atoms", "rise_Å": 1.51, "Bader_charge_e": [-1.17, -1.21], "change_of_Löwdin_charge_e": 0.03}, {"atoms": "5 Ti, bonded to 1 F of the added atoms", "rise_Å": 0.0, "Bader_charge_e": [2.32, 2.36], "change_of_Löwdin_charge_e": 0.03, "back_bonds_an_atom": {"before": 4.2, "kept": 4.2}, "kept_back_bonds": {"to": "O", "length_Å": [1.914, 1.921], "ICOHP_eV": [-4.69, -4.66], "ICOBI": [0.711, 0.711]}}], "broken_back_bonds_in_the_cell": 0, "held_by_hydrogen_bonds_alone": {"H₂O": 2}}, "levels_eV": {"about": "The edges are the highest filled and lowest empty levels on the mesh, from the vacuum over the top face. The whole slab's are often states of its untreated back. They are a thin slab's, which may be surface states, and aren't the bulk's ionisation energy or electron affinity.", "edges": {"r²SCAN+rVV10": {"before": {"whole_slab": [-7.97, -5.15]}, "after": {"whole_slab": [-7.68, -5.02]}}, "HSE06": {"before": {"whole_slab": [-8.77, -4.8]}, "after": {"whole_slab": [-8.45, -4.66]}}}, "rise_of_the_vacuum_level_over_the_held_atoms'_potential": {"r²SCAN+rVV10": -0.13, "RPBE": -0.12, "rev-vdW-DF2": -0.11, "HSE06": -0.14}}, "other_structures": {"others_that_r²SCAN+rVV10_relaxed_to_within_0.01_to_0.2_eV_a_cell": 5, "some_with_other_sites_or_bonds (which needn't be the next lowest)": [{"r²SCAN+rVV10_energy_above_this_one_eV_a_cell": 0.11, "added_atoms": "4 H bonded to 1 O; 3 F bonded to 1 Ti; 1 F bonded to 2 Ti. Broken bonds of the surface's own: 2."}]}, "structure": {"about": "Relaxed in r²SCAN+rVV10, in Cartesian Å, and without its 72 deepest atoms.", "cell": [[11.325, 0.0, 0.0], [0.0, 11.325, 0.0], [0.0, 0.0, 31.0]], "added": ["H 9.79 3.28 14.09", "H 2.48 2.99 13.98", "H 0.05 6.52 13.91", "H 11.26 0.96 13.90", "F 11.31 9.40 13.37", "F 3.82 5.06 13.00", "F 7.48 2.44 12.97", "F 11.32 3.73 11.74"], "others": ["O 9.65 4.17 14.42", "O 1.66 3.30 14.42", "H 1.52 4.20 14.09", "H 8.83 4.50 13.99", "H 10.68 5.02 13.93", "H 0.63 2.46 13.92", "O 0.09 5.64 13.50", "O 11.22 1.83 13.49", "H 7.15 4.11 13.06", "O 7.47 5.03 13.05", "H 4.14 3.41 13.04", "O 3.84 2.48 13.01", "O 3.75 11.11 12.06", "O 7.56 7.71 12.05", "O 7.58 11.10 12.02", "O 3.74 7.71 12.01", "O 11.28 11.31 11.59", "O 0.03 7.50 11.58", "Ti 11.32 9.40 11.57", "Ti 7.54 6.01 11.52", "Ti 3.77 1.48 11.50", "Ti 3.78 6.04 11.46", "Ti 7.54 1.44 11.45", "Ti 0.01 5.77 11.42", "Ti 11.30 1.71 11.41", "Ti 3.75 9.43 11.31", "Ti 7.57 9.39 11.30", "O 5.65 5.72 11.08", "O 9.41 5.63 11.08", "O 1.93 5.59 11.07", "O 1.90 1.84 11.06", "O 5.67 1.74 11.05", "O 9.38 1.88 11.05", "O 1.86 9.43 11.03", "O 9.46 9.39 11.02", "O 5.66 9.42 11.00", "O 7.53 5.68 9.54", "O 3.78 1.78 9.51", "O 3.79 5.71 9.51", "O 7.53 1.73 9.49", "O 0.00 5.56 9.46", "O 11.31 1.89 9.45", "O 3.76 9.42 9.44", "O 7.56 9.41 9.43", "O 11.32 9.41 9.40", "Ti 9.42 5.60 9.10", "Ti 5.67 5.61 9.10", "Ti 1.89 1.85 9.09", "Ti 1.90 5.59 9.08", "Ti 5.65 1.85 9.08", "Ti 9.42 1.86 9.07", "Ti 1.80 9.40 9.06", "Ti 9.51 9.41 9.05", "Ti 5.66 9.42 9.04"]}, "run_times": ["r²SCAN+rVV10 relaxation of the starting surface in our DFT code, with other functionals' single points (126 atoms): 705 s on 16 vCPUs (AMD EPYC).", "r²SCAN+rVV10 relaxations of a gas in our DFT code, with other functionals' single points, 2 runs (2 to 3 atoms): 800 to 1,851 s each on 8 vCPUs (AMD EPYC).", "r²SCAN+rVV10 relaxations with the treatment undone, in our DFT code (126 atoms): 137 s on 16 vCPUs (AMD EPYC).", "HSE06 single points in our DFT code, from r²SCAN+rVV10's states (126 atoms): 58 s on one H100.", "basin hopping on the learned potentials PET-MAD-XS and PET-MAD-S (1.6), 2 runs (134 atoms): 2,692 to 4,334 s each on 16 vCPUs (AMD EPYC, Intel Xeon).", "r²SCAN+rVV10 relaxations of a coverage's candidates in our DFT code, with other functionals' single points (134 atoms): 2,357 s on 16 vCPUs (AMD EPYC).", "relaxations with a learned potential, and not DFT (134 atoms): 2 s on one shared H100.", "r²SCAN+rVV10 relaxations of the surfaces that products leave behind, in our DFT code, with other functionals' single points (131 atoms): 953 s on 16 vCPUs (AMD EPYC).", "HSE06 single points in our DFT code, from r²SCAN+rVV10's states (134 atoms): 80 s on one H200."]}